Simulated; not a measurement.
{"series": "Exchange of hydroxide, oxide or water for NH₂OH, to give Hf(IV) with 1 × hydroxylamine, at a net charge of q", "what_changes": "the net charge q, by protons", "about": "These values are gathered from the members' own records, and the series may have further members that aren't given here. A pair of members is compared in the methods that have both. The methods disagree on it if two put it in opposite orders, each by more than any stated margin, and it's otherwise too close to tell if one is within that margin. Signs are counted likewise. A percentage is null where the mean size is within the margin. Agreement between methods doesn't show that they're right.", "quantities": [{"quantity": "log₁₀ K of exchange, with 12 outer waters", "methods_and_checks": ["Single points in def2-TZVPD and SMD water, with any CCSD(T) in a local approximation (DLPNO) and near its basis limit, on B3LYP-D4's structures and vibrations of the lowest forms that a learned potential proposed, at 25 °C. Any CCSD(T) has ωB97M-V's outer waters. All methods share their arrangements, which scatter by about 6 kJ/mol a solute, so small differences between members may be chance. We found too few measured constants of this sort to check it. As a rough guide, this is the check of our binding constants. Against 553 binding constants that were measured, or follow from measured constants, ωB97M-V's values with 12 outer waters were 2.5 powers of ten off on average (50% of their mean size), with a mean error of +1.8."], "members": [{"member": "q = +2", "note": "[Hf(OH)₂(H₂O)₆]²⁺ + NH₂OH ⇌ [Hf(NH₂O)(OH)(H₂O)₅]²⁺ + 2 H₂O.", "ωB97M-V": 4.4, "PBE0-D3(BJ)": 6.8, "r²SCAN-D4": 5.2, "CCSD(T)": 6.2}, {"member": "q = 0", "note": "[Hf(OH)₄(H₂O)₂] + NH₂OH ⇌ [Hf(NH₂O)(OH)₃(H₂O)₂] + H₂O.", "ωB97M-V": 5.6, "PBE0-D3(BJ)": 6.0, "r²SCAN-D4": 6.1, "CCSD(T)": 6.2}], "agreement": {"margin": 0.5, "all methods": {"on_each_member's_sign": {"agree": 2, "disagree": 0}, "on_each_pair's_order": {"agree": 0, "disagree": 1}}, "PBE0-D3(BJ) against ωB97M-V": {"on_each_member's_sign": {"agree": 2, "disagree": 0}, "on_each_pair's_order": {"agree": 0, "disagree": 1}, "mean_difference": 1.4, "mean_absolute_difference_as_percent_of_the_mean_size": 28.0, "mean_absolute_difference_in_changes_between_members_as_percent_of_their_mean_size": 166.7}, "r²SCAN-D4 against ωB97M-V": {"on_each_member's_sign": {"agree": 2, "disagree": 0}, "on_each_pair's_order": {"agree": 1, "disagree": 0}, "mean_difference": 0.65, "mean_absolute_difference_as_percent_of_the_mean_size": 13.0, "mean_absolute_difference_in_changes_between_members_as_percent_of_their_mean_size": 25.0}, "CCSD(T) against ωB97M-V": {"on_each_member's_sign": {"agree": 2, "disagree": 0}, "on_each_pair's_order": {"agree": 0, "disagree": 0, "too_close_to_tell": 1}, "mean_difference": 1.2, "mean_absolute_difference_as_percent_of_the_mean_size": 24.0, "mean_absolute_difference_in_changes_between_members_as_percent_of_their_mean_size": 100.0}}}, {"quantity": "log₁₀ K of exchange, with no outer waters", "methods_and_checks": ["Single points in def2-TZVPD and SMD water, with any CCSD(T) in a local approximation (DLPNO) and near its basis limit, on B3LYP-D4's structures and vibrations of the lowest forms that a learned potential proposed, at 25 °C. Each species' form was chosen by ωB97M-V, allowing for outer waters, and so needn't be its lowest without them, or in another method. We found too few measured constants of this sort to check it. As a rough guide, this is the check of our binding constants. Against 553 binding constants that were measured, or follow from measured constants, ωB97M-V's values with no outer waters were 9.3 powers of ten off on average (185% of their mean size), with a mean error of +9.3."], "members": [{"member": "q = +2", "note": "[Hf(OH)₂(H₂O)₆]²⁺ + NH₂OH ⇌ [Hf(NH₂O)(OH)(H₂O)₅]²⁺ + 2 H₂O.", "ωB97M-V": 6.1, "PBE0-D3(BJ)": 7.9, "r²SCAN-D4": 7.0, "LC-ωPBE-D3(BJ)": 7.6, "CCSD(T)": 8.0}, {"member": "q = 0", "note": "[Hf(OH)₄(H₂O)₂] + NH₂OH ⇌ [Hf(NH₂O)(OH)₃(H₂O)₂] + H₂O.", "ωB97M-V": 2.4, "PBE0-D3(BJ)": 2.6, "r²SCAN-D4": 3.3, "LC-ωPBE-D3(BJ)": 2.6, "CCSD(T)": 3.1}], "agreement": {"margin": 0.5, "all methods": {"on_each_member's_sign": {"agree": 2, "disagree": 0}, "on_each_pair's_order": {"agree": 1, "disagree": 0}}, "PBE0-D3(BJ) against ωB97M-V": {"on_each_member's_sign": {"agree": 2, "disagree": 0}, "on_each_pair's_order": {"agree": 1, "disagree": 0}, "mean_difference": 1.0, "mean_absolute_difference_as_percent_of_the_mean_size": 23.5, "mean_absolute_difference_in_changes_between_members_as_percent_of_their_mean_size": 43.2}, "r²SCAN-D4 against ωB97M-V": {"on_each_member's_sign": {"agree": 2, "disagree": 0}, "on_each_pair's_order": {"agree": 1, "disagree": 0}, "mean_difference": 0.9, "mean_absolute_difference_as_percent_of_the_mean_size": 21.2, "mean_absolute_difference_in_changes_between_members_as_percent_of_their_mean_size": 0.0}, "LC-ωPBE-D3(BJ) against ωB97M-V": {"on_each_member's_sign": {"agree": 2, "disagree": 0}, "on_each_pair's_order": {"agree": 1, "disagree": 0}, "mean_difference": 0.85, "mean_absolute_difference_as_percent_of_the_mean_size": 20.0, "mean_absolute_difference_in_changes_between_members_as_percent_of_their_mean_size": 35.1}, "CCSD(T) against ωB97M-V": {"on_each_member's_sign": {"agree": 2, "disagree": 0}, "on_each_pair's_order": {"agree": 1, "disagree": 0}, "mean_difference": 1.3, "mean_absolute_difference_as_percent_of_the_mean_size": 30.6, "mean_absolute_difference_in_changes_between_members_as_percent_of_their_mean_size": 32.4}}}, {"quantity": "the product's shortest bond from the centre to that ligand, in Å", "methods_and_checks": ["B3LYP-D4 in C-PCM water, with no outer waters. Each species' form was chosen by ωB97M-V, allowing for outer waters, and so needn't be its lowest without them, or in another method."], "members": [{"member": "q = +2", "note": "In [Hf(NH₂O)(OH)(H₂O)₅]²⁺.", "B3LYP-D4": 2.054}, {"member": "q = 0", "note": "In [Hf(NH₂O)(OH)₃(H₂O)₂].", "B3LYP-D4": 2.085}]}]}